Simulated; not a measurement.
{"series": "Capture at the levels of Si_Ga–O_i in crystalline InGaZnO₄, with Ga and Zn ordered in rows", "what_changes": "the charge", "about": "These values are gathered from the members' own records, and the series may have further members that aren't given here. A pair of members is compared in the methods that have both. The methods disagree on it if two put it in opposite orders, each by more than any stated margin, and it's otherwise too close to tell if one is within that margin. Signs are counted likewise. A percentage is null where the mean size is within the margin. Agreement between methods doesn't show that they're right.", "quantities": [{"quantity": "the level above the valence band, in eV", "methods_and_checks": ["DFT, in supercells of 120 to 224 sites, with the screened hybrid HSE06, r²SCAN with 1/ε∞ of exact exchange (DD-r²SCAN), the middle-range hybrid HISS and plain r²SCAN. Each has its own band edges and its own curves, along the line between the two charges' minima. A small v is a vacancy. HSE06's levels passed their lab check, missing 55 measured ones, mostly in Si, Ge and GaN, by 0.13 eV on average (10% of the gap), while HISS's and r²SCAN's failed it. HSE06's differences within a host missed by 0.14 eV, nearly their own mean size, its only three in oxides were about 0.4 eV too shallow, and no gate oxide or silicon nitride was checked."], "members": [{"member": "(+2/+1)", "note": "Its own record has further notes.", "HSE06": 0.37, "DD-r²SCAN": 0.9, "HISS": 0.83}, {"member": "(0/-1)", "note": "0 is never the stable charge. Its own record has further notes.", "HSE06": 1.67, "DD-r²SCAN": 2.27, "HISS": 2.17, "r²SCAN": 0.81}], "agreement": {"margin": 0.03, "all methods": {"on_each_member's_sign": {"disagree": 0}, "on_each_pair's_order": {"disagree": 0}}, "DD-r²SCAN against HSE06": {"on_each_member's_sign": {"disagree": 0}, "on_each_pair's_order": {"disagree": 0}, "mean_difference": 0.565, "mean_absolute_difference_as_percent_of_the_mean_size": 55.4, "mean_absolute_difference_in_changes_between_members_as_percent_of_their_mean_size": 5.4}, "HISS against HSE06": {"on_each_member's_sign": {"disagree": 0}, "on_each_pair's_order": {"disagree": 0}, "mean_difference": 0.48, "mean_absolute_difference_as_percent_of_the_mean_size": 47.1, "mean_absolute_difference_in_changes_between_members_as_percent_of_their_mean_size": 3.1}}}, {"quantity": "the mean of the two charges' relaxation energies, in eV", "methods_and_checks": ["DFT, in supercells of 120 to 224 sites, with the screened hybrid HSE06, r²SCAN with 1/ε∞ of exact exchange (DD-r²SCAN), the middle-range hybrid HISS and plain r²SCAN. Each has its own band edges and its own curves, along the line between the two charges' minima. A small v is a vacancy. These missed their lab check: 20 in HSE06, mostly in GaN, were too large by 0.17 eV on average (53% of their mean), as an offset and not a factor, though changes within a host were good to 28%."], "members": [{"member": "(+2/+1)", "note": "Its own record has further notes. HSE06's, DD-r²SCAN's and HISS's rest on an extended curve.", "HSE06": 1.36, "DD-r²SCAN": 1.5, "HISS": 1.62}, {"member": "(0/-1)", "note": "0 is never the stable charge. Its own record has further notes. r²SCAN's rests on an extended curve.", "HSE06": 1.72, "DD-r²SCAN": 1.86, "HISS": 1.98, "r²SCAN": 1.22}], "agreement": {"margin": 0.03, "all methods": {"on_each_member's_sign": {"disagree": 0}, "on_each_pair's_order": {"disagree": 0}}, "DD-r²SCAN against HSE06": {"on_each_member's_sign": {"disagree": 0}, "on_each_pair's_order": {"disagree": 0}, "mean_difference": 0.14, "mean_absolute_difference_as_percent_of_the_mean_size": 9.1, "mean_absolute_difference_in_changes_between_members_as_percent_of_their_mean_size": 0.0}, "HISS against HSE06": {"on_each_member's_sign": {"disagree": 0}, "on_each_pair's_order": {"disagree": 0}, "mean_difference": 0.26, "mean_absolute_difference_as_percent_of_the_mean_size": 16.9, "mean_absolute_difference_in_changes_between_members_as_percent_of_their_mean_size": 0.0}}}, {"quantity": "the classical barrier to capturing an electron, in eV, where the level is in the gap and the curves give one under 2.5", "methods_and_checks": ["DFT, in supercells of 120 to 224 sites, with the screened hybrid HSE06, r²SCAN with 1/ε∞ of exact exchange (DD-r²SCAN), the middle-range hybrid HISS and plain r²SCAN. Each has its own band edges and its own curves, along the line between the two charges' minima. A small v is a vacancy. These missed their lab check: half of 16 in HSE06 were 0.12 to 2.3 eV where the measured activation energy is under 0.09, so a high one doesn't show that the real capture is slow."], "members": [{"member": "(+2/+1)", "note": "Its own record has further notes."}, {"member": "(0/-1)", "note": "0 is never the stable charge. Its own record has further notes.", "HSE06": 0.09, "DD-r²SCAN": 0.02, "HISS": 0.02}]}, {"quantity": "the classical barrier to capturing a hole, in eV, where the level is in the gap and the curves give one under 2.5", "methods_and_checks": ["DFT, in supercells of 120 to 224 sites, with the screened hybrid HSE06, r²SCAN with 1/ε∞ of exact exchange (DD-r²SCAN), the middle-range hybrid HISS and plain r²SCAN. Each has its own band edges and its own curves, along the line between the two charges' minima. A small v is a vacancy. These missed their lab check: half of 16 in HSE06 were 0.12 to 2.3 eV where the measured activation energy is under 0.09, so a high one doesn't show that the real capture is slow."], "members": [{"member": "(+2/+1)", "note": "Its own record has further notes. DD-r²SCAN's and HISS's rest on an extended curve.", "DD-r²SCAN": 0.04, "HISS": 0.08}, {"member": "(0/-1)", "note": "0 is never the stable charge. Its own record has further notes. HSE06's, DD-r²SCAN's, HISS's and r²SCAN's rest on an extended curve.", "HSE06": 0.03, "HISS": 0.06, "r²SCAN": 0.01}]}]}